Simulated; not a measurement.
{"material": "amorphous Zn₅₁In₃₁Al₁₈ oxide", "family": "amorphous oxide semiconductors", "design": {"base": "Zn", "second": "In", "second_percent": 31, "third": "Al", "third_percent": 18, "fourth": null, "fourth_percent": 0}, "nominal_atomic_percent": {"Al": 8.02, "In": 13.81, "O": 55.46, "Zn": 22.72}, "method": "One cell of this glass, which learned potentials quenched from the melt and DFT then relaxed. One cell's values scatter about the glass's. Springs kept the hot anions from pairing. So fast a quench leaves more disorder than a real glass has, and the composition may really crystallise or unmix. VASP then calculated the cells in r²SCAN+rVV10 at one k-point, without spin. A cell counts as relaxed if no force is over 0.15 eV/Å. A learned potential proposes how the ions follow a strain or a field, and directions in which it slides are pinned. That can leave one cell's modulus a fifth too high. The moduli are Voigt's averages, an upper bound. Neighbours are counted within 1.32 times the cation's usual distance to its three nearest anions, and their means are over the cations. The mean bond length averages each kind of bond's median. The formation energy is from the elements' crystals and molecules, whose runs had their own cutoff and k-meshes, with no correction. The electrons' responses are plain r²SCAN's. ε∞ is from our DFT code, by perturbation theory on a 3×3×3 mesh, with the cells as VASP had relaxed them. The ions' part of κ is VASP's, with Born charges from a finite field at one k-point. The spectrum is VASP's, of independent electrons on a 3×3×3 mesh, with the empty bands raised by HSE06's shift. Tauc's line is fitted where α is 30,000 to 200,000 per cm, and no gap is given where it ends well below the cells' lowest transitions. The index is at 633 nm, from our DFT code's ε∞, with that spectrum's dispersion.", "check_against_measurements": {"summary": "Against measurements on dense films and bulk glasses of oxides and oxynitrides, this method's mean error, and its root-mean-square error in a change, were: density 1% low and 5% (45 cases); Young's modulus 18% low and 21% (29 cases); index 1% high and 3% (34 cases); dielectric constant κ 3% low and 37% (76 cases); Tauc gap 13% low and 23% (31 cases, and 1 with no value). Over amorphous materials of all sorts, they were 1% high and 2% for 50 bond lengths, and 1% high and 13% for 53 coordination numbers. No formation energy or thermal conductivity was compared. Those cases had ε∞ from VASP's finite field at one k-point, so the index and κ with our DFT code's ε∞ haven't been compared with measurements.", "properties": {"density": {"bar": "met", "least_change_taken_as_resolved": "12%"}, "Young's modulus": {"bar": "missed, with an error in a change of 21% (23% among films), against a bar of 11% and 64% for predicting no change", "least_change_taken_as_resolved": "26%"}, "refractive index": {"bar": "missed, with an error in a change of 4.1% among films, against a bar of 3.5% and 19% for predicting no change", "least_change_taken_as_resolved": "7%"}, "dielectric constant κ": {"bar": "missed, with an error in a change of 37% (45% among films), against a bar of 15% and 90% for predicting no change", "least_change_taken_as_resolved": "57%"}, "mean bond length": {"bar": "missed, with an error in a change of 2.7% among films, against a bar of 2% and 22% for predicting no change", "least_change_taken_as_resolved": "4%"}, "mean coordination number": {"bar": "missed, with an error in a change of 13% (15% among films), against a bar of 10% and 69% for predicting no change", "least_change_taken_as_resolved": "17%"}}}, "atoms_in_the_cell": {"Al": 8, "In": 14, "O": 56, "Zn": 23}, "density_g_per_cm3": 5.464, "youngs_modulus_gpa": 97.532, "mean_coordination": 4.489, "mean_bond_length_angstrom": 2.014, "formation_energy_ev_per_atom": -1.934, "static_dielectric_constant": 12.572, "refractive_index": 2.026, "bulk_modulus_gpa": 99.565, "shear_modulus_gpa": 36.481, "electronic_dielectric_constant": 3.906, "hse06_gap_between_levels_at_gamma_ev": 2.642, "failures": [], "structure_from_the_learned_potential": {"cubic_cell_side_angstrom": 10.898, "positions_angstrom": {"Al": [[0.55, 8.105, 10.248], [5.197, 7.327, 4.346], [8.781, 8.003, 10.892], [9.367, 3.54, 1.468], [3.397, 2.469, 2.972], [9.861, 4.477, 7.287], [10.83, 9.206, 2.231], [9.533, 10.265, 8.876]], "In": [[6.715, 1.213, 6.691], [5.747, 3.68, 9.107], [8.918, 3.272, 4.336], [5.062, 3.58, 5.249], [3.08, 8.124, 1.488], [6.227, 9.149, 1.592], [2.046, 10.336, 9.206], [1.604, 4.743, 5.534], [7.032, 8.973, 6.982], [9.056, 10.399, 4.973], [6.38, 2.993, 1.48], [5.456, 0.511, 9.656], [1.052, 4.608, 2.129], [8.951, 0.375, 0.703]], "O": [[6.978, 1.97, 8.655], [7.959, 3.934, 2.469], [5.7, 5.62, 4.814], [0.175, 5.693, 6.9], [5.38, 9.65, 10.619], [1.247, 6.599, 9.559], [9.562, 8.962, 3.424], [7.122, 3.096, 5.524], [6.917, 10.61, 5.201], [10.39, 4.744, 0.763], [10.38, 8.173, 0.819], [8.55, 5.588, 4.372], [2.032, 3.044, 6.64], [0.893, 5.709, 3.909], [1.044, 8.099, 5.986], [7.119, 0.112, 1.728], [2.718, 3.254, 1.531], [3.19, 8.723, 8.241], [9.891, 0.87, 9.674], [8.645, 8.228, 5.867], [8.51, 9.612, 10.219], [3.3, 3.912, 4.081], [3.625, 7.05, 3.636], [10.09, 3.801, 8.861], [9.34, 6.946, 9.627], [0.106, 9.237, 8.936], [1.541, 8.882, 2.906], [4.738, 1.901, 6.397], [4.328, 7.075, 10.864], [8.635, 1.28, 3.792], [8.43, 2.437, 0.471], [8.634, 10.484, 7.358], [2.974, 5.891, 6.806], [6.224, 7.422, 8.284], [5.648, 10.428, 7.742], [4.361, 9.442, 2.473], [10.124, 3.245, 6.047], [10.551, 3.039, 2.759], [0.044, 0.415, 5.094], [3.352, 0.987, 9.604], [5.31, 2.341, 10.779], [2.308, 1.194, 3.34], [2.372, 6.051, 1.401], [5.194, 2.151, 3.109], [10.667, 10.894, 1.78], [6.584, 7.708, 3.333], [6.935, 4.935, 10.171], [3.548, 4.174, 9.621], [5.197, 4.513, 7.293], [1.923, 9.033, 10.882], [8.341, 5.318, 7.358], [7.347, 7.521, 0.821], [5.231, 8.098, 5.913], [3.069, 10.393, 5.453], [1.421, 0.436, 7.451], [5.522, 4.957, 1.906]], "Zn": [[3.254, 2.544, 10.732], [10.172, 7.253, 6.322], [0.336, 1.189, 3.227], [8.502, 7.506, 4.0], [1.198, 9.992, 5.961], [4.791, 8.299, 9.407], [6.739, 0.805, 3.531], [3.16, 4.129, 7.776], [3.79, 5.335, 2.666], [10.53, 5.386, 9.857], [4.155, 9.533, 6.721], [7.004, 5.62, 3.051], [0.332, 1.796, 6.609], [7.291, 5.198, 5.867], [1.859, 7.25, 7.667], [3.061, 10.348, 3.524], [4.891, 6.456, 7.049], [2.88, 5.803, 10.42], [1.754, 7.456, 4.243], [5.98, 6.164, 0.4], [7.675, 6.224, 8.902], [8.839, 2.455, 9.381], [3.003, 1.23, 6.499]]}}, "structure_relaxed_by_dft": {"cubic_cell_side_angstrom": 10.867, "positions_angstrom": {"Al": [[0.54, 8.069, 10.207], [5.194, 7.307, 4.352], [8.759, 7.98, 10.857], [9.33, 3.544, 1.459], [3.377, 2.483, 2.968], [9.84, 4.452, 7.266], [10.804, 9.191, 2.219], [9.509, 10.241, 8.845]], "In": [[6.709, 1.201, 6.676], [5.734, 3.651, 9.079], [8.876, 3.256, 4.32], [5.053, 3.569, 5.232], [3.071, 8.113, 1.477], [6.222, 9.103, 1.598], [2.028, 10.308, 9.181], [1.593, 4.734, 5.51], [7.008, 8.944, 6.971], [9.012, 10.376, 4.95], [6.355, 2.997, 1.467], [5.46, 0.498, 9.651], [1.039, 4.613, 2.121], [8.926, 0.379, 0.713]], "O": [[6.979, 1.959, 8.633], [7.925, 3.932, 2.465], [5.687, 5.601, 4.789], [0.177, 5.673, 6.888], [5.411, 9.6, 10.59], [1.254, 6.572, 9.531], [9.515, 8.963, 3.394], [7.106, 3.086, 5.519], [6.872, 10.561, 5.185], [10.337, 4.768, 0.767], [10.35, 8.156, 0.815], [8.544, 5.579, 4.362], [2.024, 3.03, 6.601], [0.885, 5.713, 3.895], [1.035, 8.079, 5.976], [7.087, 0.111, 1.711], [2.689, 3.249, 1.525], [3.174, 8.69, 8.225], [9.899, 0.86, 9.661], [8.621, 8.211, 5.861], [8.48, 9.586, 10.185], [3.283, 3.923, 4.074], [3.627, 7.065, 3.624], [10.104, 3.768, 8.831], [9.337, 6.943, 9.581], [0.101, 9.198, 8.891], [1.539, 8.873, 2.897], [4.736, 1.906, 6.405], [4.318, 7.064, 10.837], [8.587, 1.269, 3.773], [8.404, 2.428, 0.468], [8.601, 10.485, 7.332], [2.968, 5.871, 6.782], [6.224, 7.39, 8.282], [5.632, 10.394, 7.736], [4.348, 9.456, 2.421], [10.091, 3.232, 6.021], [10.516, 3.044, 2.753], [0.03, 0.411, 5.082], [3.354, 0.962, 9.582], [5.291, 2.323, 10.75], [2.301, 1.208, 3.372], [2.358, 6.048, 1.399], [5.172, 2.166, 3.109], [10.653, 0.012, 1.77], [6.572, 7.692, 3.33], [6.935, 4.877, 10.165], [3.551, 4.148, 9.594], [5.197, 4.506, 7.277], [1.906, 9.008, 10.847], [8.313, 5.274, 7.353], [7.348, 7.464, 0.832], [5.233, 8.071, 5.919], [3.074, 10.362, 5.432], [1.425, 0.432, 7.43], [5.495, 4.95, 1.888]], "Zn": [[3.227, 2.511, 10.708], [10.142, 7.237, 6.325], [0.338, 1.197, 3.225], [8.51, 7.482, 3.988], [1.198, 9.967, 5.935], [4.773, 8.282, 9.375], [6.68, 0.789, 3.516], [3.156, 4.102, 7.749], [3.779, 5.34, 2.665], [10.516, 5.364, 9.824], [4.139, 9.505, 6.712], [6.989, 5.619, 3.023], [0.327, 1.784, 6.593], [7.273, 5.21, 5.852], [1.848, 7.222, 7.65], [3.058, 10.323, 3.507], [4.872, 6.44, 7.061], [2.884, 5.773, 10.391], [1.761, 7.454, 4.245], [5.961, 6.139, 0.371], [7.665, 6.186, 8.901], [8.831, 2.439, 9.347], [2.998, 1.231, 6.461]]}}, "run_times": ["r²SCAN response to a field in our DFT code, 4 runs (101 atoms): 26 to 33 s each on one H100."]}